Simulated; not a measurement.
{"material": "Ni₂B on H-terminated diamond(001)", "family": "contacts to diamond", "design": {"semiconductor": "diamond", "face": "(001)", "contact": "Ni2B", "termination": "H"}, "name": "Ni₂B on H-terminated diamond(001)", "semiconductor": "diamond", "semiconductor_face": "(001)", "contact": "Ni2B", "contact_structure": "relaxed from COD 1511265", "contact_space_group": "I4/mcm", "spin": "none, so any magnetic order is left out", "terminating_element": "H", "segregated_element": null, "method": "Periodic cells of alternating semiconductor and contact, each with two interfaces and its own orientation of the contact, which takes the strain. The learned potential PET-MAD chose each cell's endings and arrangement. Our DFT code then relaxed all but the semiconductor's middle in r²SCAN (PAW, 480 eV). The shape in which cell 3 was searched couldn't hold the diamond's dimers in straight rows, so after its relaxation it was doubled, its dimers were aligned, and the potential and then r²SCAN relaxed it again, on the same k-points. A barrier joins r²SCAN's Fermi level to the bulk's HSE06 band edges through the electrostatic potential in that middle, with spin–orbit coupling in the valence edge. It and the interface energy are means of the cell's two interfaces. The interface energy is against the bulk semiconductor and the strained contact, whose strain energy is the learned potential's, at the chemical potentials given, which are in the middle of any range that is left free, and against the pure element for any added atoms. That with no reservoir has each cell at the potentials that favour it least, of those that the two crystals allow. A relaxation has settled once its forces are under 0.12 eV/Å and the next step promises under 0.03 eV, or once they are under 0.35 eV/Å and two steps have gained under 0.03 eV.", "check_against_measurements": {"summary": "This method failed its comparison with measurements on such contacts. Against published hole barriers of 38 contacts on bare or terminated diamond, it was 0.62 eV off (root mean square), and 0.31 eV too high on average. The difference between two contacts or terminations was 0.66 eV off, which ties with the 0.67 eV of predicting none. Compounds and interface energies are unchecked. That comparison came before terminated faces were made to keep their order, and a rerun of most of those cases was no better. The calculated gap is 5.30 eV, against a measured 5.47 (as quoted by Baumann and Nemanich, Journal of Applied Physics 83, 2072, 1998). So these values are this method's, and aren't known to be a real contact's.", "properties": {}}, "notes": ["every interface is clean and at 0 K; the search lets the outer 3 to 4 Å of each crystal mix, which for a reactive metal can take up most or all of the contact, as that may be only 11 Å thick", "the search is short and can miss the lowest arrangement, and the barriers have no image lowering or band bending", "the k-mesh is shifted to leave out the zone's centre, so states at a band's very edge aren't sampled; a negative barrier means that the Fermi level lies in the band, and its size is rough", "VASP supplied the band edges' small steps from the k-mesh to the true extrema, and the spin–orbit shift", "each face has one terminating atom for each of its outer atoms, and the search favoured arrangements that keep that layer on it under the contact"], "caution": "Some of these results are doubtful; see the notes after them.", "electron_barrier_eV": 4.95, "hole_barrier_eV": 0.35, "hse06_band_gap_eV": 5.3, "interface_energy_J_per_m2": 2.55, "interface_energy_with_no_reservoir_J_per_m2": 2.55, "values_are": "means over the cells", "cells_without_a_result": 0, "barrier_standard_error_eV": 0.08, "barrier_standard_error_is": "from the 0.14 eV by which such a contact's cells usually scatter", "chemical_potentials_against_the_elements_eV": {"C": 0.0, "Ni": -0.22, "B": -0.43}, "cells": [{"contact_face": "(001)", "contact_strains_percent": [2.2, 2.2], "area_angstrom2": 25.4, "formula": "C80H8B12Ni24", "electron_barrier_eV": 4.93, "hole_barrier_eV": 0.37, "interface_energy_J_per_m2": 2.63, "rough_electron_barriers_at_the_semiconductors_upper_and_lower_faces_from_the_field_in_its_middle_eV": [4.99, 4.87], "k_mesh": [6, 6, 1], "largest_force_eV_per_angstrom": 0.176, "relaxation_settled": true, "thickest_mixed_layer_angstrom": 0.0, "contact_atoms": 36, "contact_atoms_over_3.6_angstrom_from_the_semiconductors": 36, "structure_from_the_learned_potential": {"lattice_angstrom": [[5.035, 0.0, 0.0], [0.0, 5.035, 0.0], [-1.159, 2.363, 35.517]], "species": ["Ni", "Ni", "Ni", "Ni", "B", "B", "Ni", "Ni", "Ni", "Ni", "B", "H", "H", "H", "H", "C", "C", "C", "C", "C", "C", "C", "C", "C", "C", "C", "C", "C", "C", "C", "C", "C", "C", "C", "C", "C", "C", "C", "C", "C", "C", "C", "C", "C", "C", "C", "C", "C", "C", "C", "C", "C", "C", "C", "C", "C", "C", "C", "C", "C", "C", "C", "C", "C", "C", "C", "C", "C", "C", "C", "C", "C", "C", "C", "C", "C", "C", "C", "C", "C", "C", "C", "C", "C", "C", "C", "C", "C", "C", "C", "C", "C", "C", "C", "C", "H", "H", "H", "H", "B", "Ni", "Ni", "Ni", "Ni", "B", "B", "Ni", "Ni", "Ni", "Ni", "B", "B", "Ni", "Ni", "Ni", "Ni", "B", "B", "Ni", "Ni", "Ni", "Ni", "B", "B"], "cartesian_positions_angstrom": [[3.334, 1.049, -15.093], [4.174, 3.643, -15.092], [1.581, -0.552, -15.094], [0.741, 1.889, -15.092], [2.457, 2.766, -14.139], [-0.062, 0.247, -13.863], [0.83, 3.587, -13.027], [4.085, 1.941, -13.024], [3.281, 4.393, -13.022], [1.634, 1.136, -13.022], [2.456, 2.764, -12.317], [3.802, 1.256, -9.833], [1.242, 1.262, -9.836], [3.806, 3.777, -9.835], [1.25, 3.774, -9.832], [4.229, 1.252, -8.827], [0.81, 1.255, -8.833], [0.817, 3.772, -8.829], [4.236, 3.774, -8.831], [1.167, 2.51, -8.017], [3.877, 5.03, -8.016], [3.881, 2.516, -8.018], [1.171, 5.031, -8.02], [2.523, 5.033, -7.205], [2.523, 2.519, -7.208], [0.006, 2.512, -7.027], [5.045, 5.03, -7.033], [2.512, 3.773, -6.279], [2.526, 1.26, -6.281], [5.04, 3.773, -6.179], [5.044, 1.252, -6.178], [1.272, 3.777, -5.336], [1.28, 1.256, -5.339], [3.764, 3.78, -5.343], [3.771, 1.261, -5.339], [1.271, 2.516, -4.45], [1.272, 5.034, -4.448], [3.764, 2.522, -4.452], [3.764, 5.037, -4.451], [2.518, 2.518, -3.561], [2.518, 0.0, -3.561], [0.0, 2.518, -3.561], [0.0, 0.0, -3.561], [2.518, 3.777, -2.67], [2.518, 1.259, -2.67], [0.0, 3.777, -2.67], [0.0, 1.259, -2.67], [3.777, 1.259, -1.78], [3.777, 3.777, -1.78], [1.259, 1.259, -1.78], [1.259, 3.777, -1.78], [3.777, 2.518, -0.89], [3.777, 5.036, -0.89], [1.259, 2.518, -0.89], [1.259, 5.036, -0.89], [0.0, 0.0, 0.0], [0.0, 2.518, 0.0], [2.518, 0.0, 0.0], [2.518, 2.518, 0.0], [0.0, 1.259, 0.89], [0.0, 3.777, 0.89], [2.518, 1.259, 0.89], [2.518, 3.777, 0.89], [1.259, 3.777, 1.78], [1.259, 1.259, 1.78], [3.777, 3.777, 1.78], [3.777, 1.259, 1.78], [1.259, 0.0, 2.67], [1.259, 2.518, 2.67], [3.777, 0.0, 2.67], [3.777, 2.518, 2.67], [2.518, 2.518, 3.561], [2.518, 0.0, 3.561], [5.036, 2.518, 3.561], [5.036, 0.0, 3.561], [2.502, 3.776, 4.446], [2.511, 1.259, 4.446], [0.012, 1.259, 4.448], [0.008, 3.776, 4.446], [3.771, 3.782, 5.287], [3.778, 1.255, 5.293], [1.263, 1.262, 5.388], [1.255, 3.785, 5.387], [3.774, 5.035, 6.147], [3.774, 2.52, 6.136], [1.259, 2.523, 6.311], [1.257, 0.006, 6.318], [4.937, 2.52, 7.123], [2.614, 2.516, 7.125], [2.61, 0.002, 7.131], [4.938, 5.033, 7.132], [2.962, 3.775, 7.938], [4.578, 3.773, 7.943], [2.967, 1.26, 7.94], [4.586, 1.262, 7.938], [2.534, 3.777, 8.943], [5.001, 3.78, 8.95], [2.534, 1.254, 8.942], [5.02, 1.263, 8.94], [1.294, 0.096, 11.455], [2.118, 3.504, 12.159], [0.474, 1.726, 12.159], [2.924, 0.919, 12.159], [4.702, 4.31, 12.16], [3.814, 2.614, 13.003], [1.296, 0.099, 13.274], [3.013, 4.257, 14.227], [2.175, 1.815, 14.227], [4.617, 0.973, 14.228], [0.421, 3.416, 14.228], [3.814, 2.614, 15.297], [1.296, 0.097, 15.2], [2.132, 3.464, 16.291], [0.464, 1.765, 16.291], [2.964, 0.93, 16.291], [4.666, 4.299, 16.292], [1.297, 0.096, 17.326], [3.814, 2.613, 17.327], [4.667, 0.928, 18.359], [2.965, 4.298, 18.36], [0.465, 3.463, 18.36], [2.133, 1.762, 18.361], [3.816, 2.612, 19.353], [1.298, 0.094, 19.454]]}, "structure_relaxed_in_r2scan": {"lattice_angstrom": [[5.035, 0.0, 0.0], [0.0, 5.035, 0.0], [-1.159, 2.369, 35.483]], "species": ["Ni", "Ni", "Ni", "Ni", "B", "B", "Ni", "Ni", "Ni", "Ni", "B", "H", "H", "H", "H", "C", "C", "C", "C", "C", "C", "C", "C", "C", "C", "C", "C", "C", "C", "C", "C", "C", "C", "C", "C", "C", "C", "C", "C", "C", "C", "C", "C", "C", "C", "C", "C", "C", "C", "C", "C", "C", "C", "C", "C", "C", "C", "C", "C", "C", "C", "C", "C", "C", "C", "C", "C", "C", "C", "C", "C", "C", "C", "C", "C", "C", "C", "C", "C", "C", "C", "C", "C", "C", "C", "C", "C", "C", "C", "C", "C", "C", "C", "C", "C", "H", "H", "H", "H", "B", "Ni", "Ni", "Ni", "Ni", "B", "B", "Ni", "Ni", "Ni", "Ni", "B", "B", "Ni", "Ni", "Ni", "Ni", "B", "B", "Ni", "Ni", "Ni", "Ni", "B", "B"], "cartesian_positions_angstrom": [[3.34, 1.041, -15.073], [4.178, 3.647, -15.073], [1.572, -0.551, -15.073], [0.734, 1.878, -15.073], [2.456, 2.762, -14.142], [-0.062, 0.244, -13.849], [0.825, 3.579, -13.015], [4.088, 1.946, -13.015], [3.273, 4.393, -13.015], [1.64, 1.131, -13.014], [2.457, 2.762, -12.33], [3.803, 1.256, -9.844], [1.233, 1.254, -9.841], [3.807, 3.776, -9.835], [1.239, 3.777, -9.841], [4.226, 1.256, -8.836], [0.812, 1.254, -8.832], [0.814, 3.774, -8.834], [4.228, 3.774, -8.827], [1.167, 2.514, -8.023], [3.869, 5.036, -8.023], [3.868, 2.514, -8.023], [1.168, 5.033, -8.023], [2.518, 5.034, -7.217], [2.519, 2.518, -7.215], [-0.0, 2.517, -7.028], [5.035, 5.033, -7.03], [2.519, 3.778, -6.288], [2.518, 1.258, -6.291], [5.035, 3.776, -6.177], [5.036, 1.257, -6.18], [1.273, 3.777, -5.34], [1.274, 1.258, -5.343], [3.763, 3.778, -5.339], [3.762, 1.26, -5.342], [1.273, 2.516, -4.452], [1.272, 5.037, -4.451], [3.763, 2.519, -4.452], [3.763, 5.037, -4.451], [2.518, 2.518, -3.561], [2.518, 0.0, -3.561], [0.0, 2.518, -3.561], [0.0, 0.0, -3.561], [2.518, 3.777, -2.67], [2.518, 1.259, -2.67], [0.0, 3.777, -2.67], [0.0, 1.259, -2.67], [3.777, 1.259, -1.78], [3.777, 3.777, -1.78], [1.259, 1.259, -1.78], [1.259, 3.777, -1.78], [3.777, 2.518, -0.89], [3.777, 5.036, -0.89], [1.259, 2.518, -0.89], [1.259, 5.036, -0.89], [0.0, 0.0, 0.0], [0.0, 2.518, 0.0], [2.518, 0.0, 0.0], [2.518, 2.518, 0.0], [0.0, 1.259, 0.89], [0.0, 3.777, 0.89], [2.518, 1.259, 0.89], [2.518, 3.777, 0.89], [1.259, 3.777, 1.78], [1.259, 1.259, 1.78], [3.777, 3.777, 1.78], [3.777, 1.259, 1.78], [1.259, 0.0, 2.67], [1.259, 2.518, 2.67], [3.777, 0.0, 2.67], [3.777, 2.518, 2.67], [2.518, 2.518, 3.561], [2.518, 0.0, 3.561], [5.036, 2.518, 3.561], [5.036, 0.0, 3.561], [2.509, 3.776, 4.45], [2.509, 1.259, 4.45], [0.008, 1.259, 4.449], [0.008, 3.776, 4.45], [3.777, 3.776, 5.295], [3.777, 1.258, 5.292], [1.258, 1.258, 5.393], [1.258, 3.777, 5.393], [3.778, 5.036, 6.143], [3.777, 2.517, 6.142], [1.259, 2.518, 6.32], [1.26, -0.001, 6.322], [4.945, 2.516, 7.134], [2.609, 2.517, 7.133], [2.61, -0.001, 7.136], [4.946, 5.034, 7.136], [2.968, 3.774, 7.941], [4.586, 3.774, 7.941], [2.967, 1.258, 7.943], [4.588, 1.258, 7.944], [2.545, 3.776, 8.949], [5.008, 3.776, 8.949], [2.542, 1.257, 8.949], [5.013, 1.257, 8.95], [1.296, 0.096, 11.463], [2.113, 3.5, 12.148], [0.48, 1.727, 12.149], [2.928, 0.912, 12.148], [4.701, 4.314, 12.148], [3.814, 2.613, 12.982], [1.297, 0.096, 13.276], [3.018, 4.247, 14.207], [2.181, 1.817, 14.207], [4.61, 0.98, 14.207], [0.412, 3.41, 14.207], [3.814, 2.613, 15.298], [1.297, 0.096, 15.199], [2.129, 3.465, 16.274], [0.465, 1.762, 16.274], [2.963, 0.928, 16.274], [4.666, 4.299, 16.274], [1.297, 0.096, 17.309], [3.814, 2.613, 17.309], [4.666, 0.928, 18.343], [2.963, 4.299, 18.343], [0.465, 3.465, 18.344], [2.129, 1.762, 18.344], [3.815, 2.613, 19.32], [1.297, 0.096, 19.419]]}}, {"contact_face": "(101)", "contact_strains_percent": [3.5, 2.2], "area_angstrom2": 50.7, "formula": "C160H16B24Ni48", "electron_barrier_eV": 4.92, "hole_barrier_eV": 0.38, "interface_energy_J_per_m2": 2.61, "k_mesh": [6, 4, 1], "largest_force_eV_per_angstrom": 0.257, "relaxation_settled": true, "thickest_mixed_layer_angstrom": 0.0, "contact_atoms": 72, "contact_atoms_over_3.6_angstrom_from_the_semiconductors": 66, "structure_from_the_learned_potential": {"lattice_angstrom": [[-5.035, 0.0, 0.0], [-2.518, -10.071, 0.0], [-0.537, 1.632, 34.649]], "species": ["Ni", "Ni", "Ni", "Ni", "Ni", "Ni", "B", "B", "B", "Ni", "Ni", "Ni", "Ni", "Ni", "Ni", "B", "B", "B", "Ni", "Ni", "Ni", "H", "H", "H", "H", "H", "H", "H", "H", "C", "C", "C", "C", "C", "C", "C", "C", "C", "C", "C", "C", "C", "C", "C", "C", "C", "C", "C", "C", "C", "C", "C", "C", "C", "C", "C", "C", "C", "C", "C", "C", "C", "C", "C", "C", "C", "C", "C", "C", "C", "C", "C", "C", "C", "C", "C", "C", "C", "C", "C", "C", "C", "C", "C", "C", "C", "C", "C", "C", "C", "C", "C", "C", "C", "C", "C", "C", "C", "C", "C", "C", "C", "C", "C", "C", "C", "C", "C", "C", "C", "C", "C", "C", "C", "C", "C", "C", "C", "C", "C", "C", "C", "C", "C", "C", "C", "C", "C", "C", "C", "C", "C", "C", "C", "C", "C", "C", "C", "C", "C", "C", "C", "C", "C", "C", "C", "C", "C", "C", "C", "C", "C", "C", "C", "C", "C", "C", "C", "C", "C", "C", "C", "C", "C", "C", "C", "C", "C", "C", "C", "C", "C", "C", "C", "C", "C", "C", "C", "C", "C", "C", "C", "C", "C", "C", "C", "C", "C", "C", "H", "H", "H", "H", "H", "H", "H", "H", "Ni", "Ni", "Ni", "B", "B", "B", "Ni", "Ni", "Ni", "Ni", "Ni", "Ni", "B", "B", "B", "Ni", "Ni", "Ni", "Ni", "Ni", "Ni", "B", "B", "B", "Ni", "Ni", "Ni", "Ni", "Ni", "Ni", "B", "B", "B", "Ni", "Ni", "Ni", "Ni", "Ni", "Ni", "B", "B", "B", "Ni", "Ni", "Ni", "Ni", "Ni", "Ni", "B", "B", "B"], "cartesian_positions_angstrom": [[-6.443, -6.296, -14.278], [-3.927, -9.655, -14.278], [-3.927, -2.94, -14.274], [-3.095, -7.623, -13.291], [-5.615, -4.266, -13.282], [-3.099, -0.906, -13.284], [-2.253, -2.89, -12.943], [-4.768, -6.25, -12.944], [-7.286, -9.606, -12.944], [-5.604, -8.226, -12.648], [-0.57, -1.508, -12.645], [-3.089, -4.87, -12.638], [-3.848, -9.528, -11.651], [-6.367, -6.175, -11.651], [-3.849, -2.812, -11.646], [-2.284, -8.194, -11.515], [-4.804, -4.844, -11.51], [-2.289, -1.474, -11.506], [-1.367, -3.409, -11.242], [-3.887, -6.793, -11.242], [-3.882, -0.064, -11.236], [-6.297, -10.036, -8.962], [-3.775, -2.552, -8.953], [-1.256, -2.556, -8.956], [-3.771, -5.017, -8.94], [-6.291, -5.025, -8.942], [-3.771, -7.562, -8.946], [-3.778, -10.037, -8.951], [-6.291, -7.568, -8.943], [-6.294, -9.607, -7.94], [-3.777, -2.972, -7.943], [-3.771, -4.588, -7.935], [-6.29, -7.994, -7.937], [-1.258, -2.98, -7.94], [-1.258, -4.592, -7.937], [-3.778, -9.613, -7.943], [-3.774, -7.998, -7.933], [-5.036, -9.974, -7.134], [-2.517, -2.617, -7.132], [-2.518, -9.969, -7.136], [-5.033, -7.645, -7.126], [-5.035, -2.616, -7.13], [-2.514, -7.645, -7.127], [-5.034, -4.941, -7.127], [-2.514, -4.944, -7.124], [-2.52, -1.26, -6.323], [-5.036, -1.256, -6.326], [-5.036, -6.293, -6.315], [-2.516, -6.295, -6.311], [-5.033, -8.811, -6.142], [-2.516, -8.81, -6.14], [-5.03, -3.778, -6.139], [-2.515, -3.778, -6.141], [-3.779, -1.257, -5.39], [-1.259, -1.261, -5.395], [-6.292, -6.293, -5.384], [-3.778, -6.299, -5.388], [-3.775, -8.816, -5.292], [-3.772, -3.778, -5.288], [-6.292, -8.81, -5.295], [-1.256, -3.773, -5.293], [-3.777, -0.006, -4.45], [-1.258, -0.014, -4.45], [-3.777, -7.546, -4.449], [-6.292, -5.04, -4.449], [-6.295, -7.545, -4.449], [-3.778, -5.05, -4.449], [-3.776, -2.508, -4.449], [-1.26, -2.506, -4.449], [-5.036, -10.071, -3.561], [-5.036, -7.553, -3.561], [-5.036, -5.036, -3.561], [-2.518, -10.071, -3.561], [-2.518, -7.553, -3.561], [-2.518, -5.036, -3.561], [-2.518, -2.518, -3.561], [-5.036, -2.518, -3.561], [-5.036, -8.812, -2.67], [-5.036, -6.294, -2.67], [-5.036, -3.777, -2.67], [-2.518, -8.812, -2.67], [-2.518, -6.294, -2.67], [-2.518, -3.777, -2.67], [-2.518, -1.259, -2.67], [-5.036, -1.259, -2.67], [-1.259, -1.259, -1.78], [-3.777, -8.812, -1.78], [-3.777, -6.294, -1.78], [-3.777, -1.259, -1.78], [-6.294, -8.812, -1.78], [-6.294, -6.294, -1.78], [-1.259, -3.777, -1.78], [-3.777, -3.777, -1.78], [-3.777, -10.071, -0.89], [-3.777, -7.553, -0.89], [-3.777, -5.036, -0.89], [-3.777, 0.0, -0.89], [-6.294, -7.553, -0.89], [-6.294, -5.036, -0.89], [-1.259, -2.518, -0.89], [-3.777, -2.518, -0.89], [-5.036, -2.518, 0.0], [-2.518, -10.071, 0.0], [-2.518, -7.553, 0.0], [-2.518, -2.518, 0.0], [-5.036, -10.071, 0.0], [-5.036, -7.553, 0.0], [-5.036, -5.036, 0.0], [-2.518, -5.036, 0.0], [-5.036, -1.259, 0.89], [-2.518, -8.812, 0.89], [-2.518, -6.294, 0.89], [-2.518, -1.259, 0.89], [-5.036, -8.812, 0.89], [-5.036, -6.294, 0.89], [-5.036, -3.777, 0.89], [-2.518, -3.777, 0.89], [-3.777, -3.777, 1.78], [-3.777, -1.259, 1.78], [-6.294, -8.812, 1.78], [-1.259, -3.777, 1.78], [-1.259, -1.259, 1.78], [-3.777, -8.812, 1.78], [-3.777, -6.294, 1.78], [-6.294, -6.294, 1.78], [-3.777, -2.518, 2.67], [-6.294, -10.071, 2.67], [-6.294, -7.553, 2.67], [-1.259, -2.518, 2.67], [-3.777, -10.071, 2.67], [-3.777, -7.553, 2.67], [-3.777, -5.036, 2.67], [-1.259, -5.036, 2.67], [-2.518, -5.036, 3.561], [-2.518, -2.518, 3.561], [-5.036, -10.071, 3.561], [-5.036, -5.036, 3.561], [-5.036, -2.518, 3.561], [-2.518, -10.071, 3.561], [-2.518, -7.553, 3.561], [-5.036, -7.553, 3.561], [-2.514, -6.281, 4.446], [-5.03, -8.826, 4.448], [-5.034, -3.789, 4.447], [-5.032, -6.281, 4.448], [-2.518, -3.79, 4.448], [-2.514, -8.827, 4.449], [-2.515, -1.245, 4.45], [-5.035, -1.245, 4.449], [-3.772, -6.279, 5.335], [-6.291, -6.281, 5.336], [-1.258, -3.793, 5.334], [-6.29, -8.824, 5.336], [-3.773, -8.826, 5.337], [-3.776, -1.245, 5.338], [-3.776, -3.788, 5.335], [-1.257, -1.248, 5.34], [-3.774, -7.552, 6.171], [-6.292, -7.553, 6.175], [-3.776, -2.518, 6.178], [-1.257, -2.522, 6.176], [-3.771, -10.071, 6.281], [-3.774, 0.001, 6.281], [-3.771, -5.032, 6.274], [-6.294, -5.036, 6.277], [-2.517, -7.556, 7.022], [-5.031, -7.554, 7.024], [-5.035, -2.521, 7.028], [-2.516, -2.518, 7.028], [-5.031, -5.035, 7.2], [-2.516, -5.035, 7.208], [-2.515, 0.001, 7.209], [-2.514, -10.073, 7.211], [-5.036, -6.387, 8.01], [-2.511, -6.392, 8.009], [-2.511, -8.716, 8.019], [-5.034, -8.714, 8.017], [-5.028, -1.358, 8.021], [-2.515, -1.355, 8.021], [-2.513, -3.682, 8.018], [-5.03, -3.684, 8.015], [-3.773, -6.739, 8.814], [-6.29, -8.356, 8.829], [-3.775, -8.352, 8.822], [-1.252, -3.331, 8.826], [-1.254, -1.717, 8.827], [-6.289, -6.742, 8.826], [-3.774, -3.328, 8.826], [-3.77, -1.715, 8.833], [-3.774, -6.303, 9.818], [-6.291, -8.781, 9.837], [-3.775, -3.755, 9.831], [-3.771, -8.776, 9.837], [-6.286, -6.313, 9.831], [-1.257, -1.293, 9.836], [-1.253, -3.767, 9.84], [-3.768, -1.29, 9.857], [-1.172, -4.513, 12.143], [-3.693, -1.173, 12.138], [-3.689, -7.895, 12.144], [-2.771, -9.834, 12.409], [-5.292, -6.463, 12.413], [-2.775, -3.113, 12.419], [-1.209, -1.774, 12.555], [-3.727, -5.128, 12.553], [-6.244, -8.49, 12.55], [-1.97, -6.433, 13.542], [-4.487, -9.795, 13.547], [-4.489, -3.078, 13.551], [-5.328, -5.054, 13.844], [-2.809, -1.697, 13.845], [-2.807, -8.413, 13.844], [-4.478, -7.038, 14.184], [-4.477, -0.327, 14.185], [-1.962, -3.68, 14.193], [-1.13, -1.649, 15.181], [-6.166, -8.364, 15.177], [-3.65, -5.007, 15.18], [-2.777, -6.994, 15.415], [-2.776, -0.28, 15.417], [-5.295, -3.637, 15.419], [-3.656, -8.976, 15.681], [-3.657, -2.262, 15.684], [-6.176, -5.621, 15.681], [-4.456, -0.221, 16.731], [-1.938, -3.579, 16.733], [-4.456, -6.936, 16.73], [-5.329, -8.906, 16.996], [-5.329, -2.191, 16.999], [-2.812, -5.549, 16.996], [-1.949, -0.811, 17.262], [-4.466, -4.167, 17.262], [-1.949, -7.525, 17.259], [-3.645, -8.86, 18.289], [-3.645, -2.145, 18.292], [-6.163, -5.504, 18.289], [-5.303, -7.478, 18.553], [-0.268, -0.763, 18.556], [-2.785, -4.12, 18.555], [-6.173, -9.448, 18.821], [-1.138, -2.733, 18.823], [-3.656, -6.09, 18.819], [-1.938, -0.693, 19.871], [-4.453, -4.049, 19.871], [-1.937, -7.407, 19.867], [-2.82, -9.39, 20.134], [-2.82, -2.676, 20.138], [-5.337, -6.033, 20.133]]}, "structure_relaxed_in_r2scan": {"lattice_angstrom": [[-5.035, 0.0, 0.0], [-2.518, -10.071, 0.0], [-0.542, 1.642, 34.624]], "species": ["Ni", "Ni", "Ni", "Ni", "Ni", "Ni", "B", "B", "B", "Ni", "Ni", "Ni", "Ni", "Ni", "Ni", "B", "B", "B", "Ni", "Ni", "Ni", "H", "H", "H", "H", "H", "H", "H", "H", "C", "C", "C", "C", "C", "C", "C", "C", "C", "C", "C", "C", "C", "C", "C", "C", "C", "C", "C", "C", "C", "C", "C", "C", "C", "C", "C", "C", "C", "C", "C", "C", "C", "C", "C", "C", "C", "C", "C", "C", "C", "C", "C", "C", "C", "C", "C", "C", "C", "C", "C", "C", "C", "C", "C", "C", "C", "C", "C", "C", "C", "C", "C", "C", "C", "C", "C", "C", "C", "C", "C", "C", "C", "C", "C", "C", "C", "C", "C", "C", "C", "C", "C", "C", "C", "C", "C", "C", "C", "C", "C", "C", "C", "C", "C", "C", "C", "C", "C", "C", "C", "C", "C", "C", "C", "C", "C", "C", "C", "C", "C", "C", "C", "C", "C", "C", "C", "C", "C", "C", "C", "C", "C", "C", "C", "C", "C", "C", "C", "C", "C", "C", "C", "C", "C", "C", "C", "C", "C", "C", "C", "C", "C", "C", "C", "C", "C", "C", "C", "C", "C", "C", "C", "C", "C", "C", "C", "C", "C", "C", "H", "H", "H", "H", "H", "H", "H", "H", "Ni", "Ni", "Ni", "B", "B", "B", "Ni", "Ni", "Ni", "Ni", "Ni", "Ni", "B", "B", "B", "Ni", "Ni", "Ni", "Ni", "Ni", "Ni", "B", "B", "B", "Ni", "Ni", "Ni", "Ni", "Ni", "Ni", "B", "B", "B", "Ni", "Ni", "Ni", "Ni", "Ni", "Ni", "B", "B", "B", "Ni", "Ni", "Ni", "Ni", "Ni", "Ni", "B", "B", "B"], "cartesian_positions_angstrom": [[-6.426, -6.296, -14.264], [-3.911, -9.656, -14.264], [-3.91, -2.94, -14.26], [-3.102, -7.61, -13.265], [-5.624, -4.25, -13.255], [-3.106, -0.892, -13.257], [-2.253, -2.894, -12.927], [-4.77, -6.252, -12.931], [-7.288, -9.608, -12.929], [-5.606, -8.234, -12.655], [-0.571, -1.518, -12.651], [-3.091, -4.878, -12.646], [-3.849, -9.547, -11.648], [-6.369, -6.192, -11.648], [-3.848, -2.829, -11.642], [-2.282, -8.208, -11.526], [-4.8, -4.86, -11.522], [-2.283, -1.49, -11.519], [-1.38, -3.416, -11.216], [-3.903, -6.799, -11.224], [-3.896, -0.065, -11.214], [-6.293, -10.038, -8.965], [-3.771, -2.557, -8.947], [-1.261, -2.546, -8.958], [-3.778, -5.006, -8.944], [-6.296, -5.019, -8.943], [-3.782, -7.582, -8.959], [-3.778, -10.034, -8.958], [-6.291, -7.583, -8.954], [-6.294, -9.615, -7.941], [-3.775, -2.971, -7.932], [-3.78, -4.59, -7.932], [-6.296, -7.996, -7.941], [-1.26, -2.973, -7.943], [-1.26, -4.593, -7.933], [-3.776, -9.62, -7.942], [-3.78, -8.001, -7.939], [-5.035, -9.98, -7.135], [-2.514, -2.609, -7.131], [-2.517, -9.984, -7.136], [-5.037, -7.641, -7.13], [-5.039, -2.612, -7.132], [-2.522, -7.641, -7.132], [-5.036, -4.948, -7.127], [-2.52, -4.944, -7.128], [-2.515, -1.258, -6.327], [-5.031, -1.262, -6.324], [-5.037, -6.295, -6.319], [-2.52, -6.292, -6.323], [-5.036, -8.811, -6.138], [-2.517, -8.813, -6.142], [-5.035, -3.778, -6.139], [-2.515, -3.777, -6.136], [-3.772, -1.259, -5.398], [-1.257, -1.259, -5.401], [-6.298, -6.292, -5.398], [-3.778, -6.298, -5.396], [-3.775, -8.814, -5.295], [-3.776, -3.779, -5.292], [-6.295, -8.811, -5.292], [-1.256, -3.778, -5.293], [-3.776, -0.009, -4.452], [-1.259, -0.011, -4.453], [-3.777, -7.547, -4.452], [-6.294, -5.045, -4.451], [-6.294, -7.541, -4.452], [-3.776, -5.048, -4.452], [-3.777, -2.51, -4.452], [-1.259, -2.509, -4.453], [-5.036, -10.071, -3.561], [-5.036, -7.553, -3.561], [-5.036, -5.036, -3.561], [-2.518, -10.071, -3.561], [-2.518, -7.553, -3.561], [-2.518, -5.036, -3.561], [-2.518, -2.518, -3.561], [-5.036, -2.518, -3.561], [-5.036, -8.812, -2.67], [-5.036, -6.294, -2.67], [-5.036, -3.777, -2.67], [-2.518, -8.812, -2.67], [-2.518, -6.294, -2.67], [-2.518, -3.777, -2.67], [-2.518, -1.259, -2.67], [-5.036, -1.259, -2.67], [-1.259, -1.259, -1.78], [-3.777, -8.812, -1.78], [-3.777, -6.294, -1.78], [-3.777, -1.259, -1.78], [-6.294, -8.812, -1.78], [-6.294, -6.294, -1.78], [-1.259, -3.777, -1.78], [-3.777, -3.777, -1.78], [-3.777, -10.071, -0.89], [-3.777, -7.553, -0.89], [-3.777, -5.036, -0.89], [-3.777, 0.0, -0.89], [-6.294, -7.553, -0.89], [-6.294, -5.036, -0.89], [-1.259, -2.518, -0.89], [-3.777, -2.518, -0.89], [-5.036, -2.518, 0.0], [-2.518, -10.071, 0.0], [-2.518, -7.553, 0.0], [-2.518, -2.518, 0.0], [-5.036, -10.071, 0.0], [-5.036, -7.553, 0.0], [-5.036, -5.036, 0.0], [-2.518, -5.036, 0.0], [-5.036, -1.259, 0.89], [-2.518, -8.812, 0.89], [-2.518, -6.294, 0.89], [-2.518, -1.259, 0.89], [-5.036, -8.812, 0.89], [-5.036, -6.294, 0.89], [-5.036, -3.777, 0.89], [-2.518, -3.777, 0.89], [-3.777, -3.777, 1.78], [-3.777, -1.259, 1.78], [-6.294, -8.812, 1.78], [-1.259, -3.777, 1.78], [-1.259, -1.259, 1.78], [-3.777, -8.812, 1.78], [-3.777, -6.294, 1.78], [-6.294, -6.294, 1.78], [-3.777, -2.518, 2.67], [-6.294, -10.071, 2.67], [-6.294, -7.553, 2.67], [-1.259, -2.518, 2.67], [-3.777, -10.071, 2.67], [-3.777, -7.553, 2.67], [-3.777, -5.036, 2.67], [-1.259, -5.036, 2.67], [-2.518, -5.036, 3.561], [-2.518, -2.518, 3.561], [-5.036, -10.071, 3.561], [-5.036, -5.036, 3.561], [-5.036, -2.518, 3.561], [-2.518, -10.071, 3.561], [-2.518, -7.553, 3.561], [-5.036, -7.553, 3.561], [-2.518, -6.281, 4.448], [-5.039, -8.826, 4.449], [-5.031, -3.79, 4.45], [-5.039, -6.281, 4.448], [-2.515, -3.789, 4.449], [-2.519, -8.826, 4.45], [-2.516, -1.246, 4.447], [-5.033, -1.245, 4.448], [-3.778, -6.28, 5.335], [-6.296, -6.281, 5.339], [-1.256, -3.792, 5.338], [-6.296, -8.83, 5.341], [-3.779, -8.826, 5.338], [-3.773, -1.25, 5.337], [-3.772, -3.794, 5.34], [-1.257, -1.249, 5.336], [-3.783, -7.553, 6.175], [-6.3, -7.555, 6.176], [-3.775, -2.52, 6.179], [-1.26, -2.519, 6.178], [-3.771, -10.075, 6.285], [-3.773, -0.006, 6.288], [-3.771, -5.039, 6.288], [-6.29, -5.036, 6.286], [-2.525, -7.552, 7.024], [-5.04, -7.552, 7.026], [-5.036, -2.517, 7.029], [-2.517, -2.519, 7.029], [-5.032, -5.038, 7.211], [-2.511, -5.038, 7.213], [-2.511, -0.002, 7.215], [-2.514, -10.071, 7.217], [-5.033, -6.384, 8.02], [-2.515, -6.386, 8.019], [-2.515, -8.72, 8.023], [-5.034, -8.722, 8.022], [-5.034, -1.348, 8.028], [-2.516, -1.35, 8.025], [-2.516, -3.691, 8.021], [-5.034, -3.691, 8.02], [-3.774, -6.743, 8.825], [-6.29, -8.356, 8.828], [-3.775, -8.363, 8.831], [-1.257, -3.329, 8.824], [-1.258, -1.71, 8.832], [-6.292, -6.738, 8.826], [-3.775, -3.334, 8.829], [-3.775, -1.718, 8.828], [-3.772, -6.316, 9.834], [-6.288, -8.772, 9.842], [-3.781, -3.751, 9.84], [-3.775, -8.79, 9.845], [-6.289, -6.32, 9.836], [-1.255, -1.295, 9.846], [-1.254, -3.748, 9.844], [-3.777, -1.296, 9.851], [-1.157, -4.511, 12.127], [-3.681, -1.174, 12.118], [-3.679, -7.892, 12.121], [-2.776, -9.82, 12.423], [-5.295, -6.449, 12.426], [-2.777, -3.101, 12.43], [-1.21, -1.762, 12.552], [-3.726, -5.117, 12.552], [-6.246, -8.48, 12.547], [-1.968, -6.431, 13.551], [-4.488, -9.79, 13.556], [-4.488, -3.075, 13.559], [-5.325, -5.057, 13.834], [-2.807, -1.701, 13.833], [-2.806, -8.415, 13.831], [-4.471, -7.058, 14.16], [-4.47, -0.345, 14.161], [-1.957, -3.698, 14.169], [-1.148, -1.653, 15.169], [-6.184, -8.368, 15.165], [-3.668, -5.012, 15.168], [-2.783, -6.981, 15.428], [-2.783, -0.266, 15.43], [-5.302, -3.624, 15.432], [-3.66, -8.969, 15.666], [-3.66, -2.254, 15.67], [-6.179, -5.613, 15.667], [-4.47, -0.224, 16.721], [-1.952, -3.582, 16.723], [-4.471, -6.94, 16.719], [-5.331, -8.913, 16.981], [-5.331, -2.198, 16.983], [-2.813, -5.557, 16.98], [-1.953, -0.81, 17.256], [-4.47, -4.167, 17.257], [-1.953, -7.525, 17.254], [-3.646, -8.857, 18.273], [-3.646, -2.141, 18.275], [-6.165, -5.5, 18.272], [-5.304, -7.469, 18.546], [-0.269, -0.754, 18.549], [-2.786, -4.11, 18.548], [-6.165, -9.442, 18.808], [-1.129, -2.726, 18.81], [-3.647, -6.084, 18.806], [-1.94, -0.698, 19.863], [-4.456, -4.053, 19.862], [-1.94, -7.413, 19.859], [-2.817, -9.4, 20.099], [-2.817, -2.685, 20.102], [-5.334, -6.043, 20.097]]}}, {"contact_face": "(211)", "contact_strains_percent": [-1.0, -2.2], "area_angstrom2": 101.4, "formula": "C304H32B56Ni112", "electron_barrier_eV": 4.99, "hole_barrier_eV": 0.31, "interface_energy_J_per_m2": 2.43, "k_mesh": [4, 2, 1], "largest_force_eV_per_angstrom": 0.185, "relaxation_settled": true, "thickest_mixed_layer_angstrom": 0.0, "contact_atoms": 168, "contact_atoms_over_3.6_angstrom_from_the_semiconductors": 168, "structure_from_the_learned_potential": {"lattice_angstrom": [[-5.035, 5.035, 0.0], [-5.035, -15.106, 0.0], [1.231, -5.494, 35.507]], "species": ["B", "B", "Ni", "Ni", "Ni", "Ni", "Ni", "Ni", "Ni", "Ni", "B", "B", "Ni", "Ni", "B", "B", "Ni", "Ni", "Ni", "Ni", "Ni", "Ni", "B", "B", "H", "H", "H", "H", "H", "H", "H", "H", "C", "C", "C", "C", "C", "C", "C", "C", "C", "C", "C", "C", "C", "C", "C", "C", "C", "C", "C", "C", "C", "C", "C", "C", "C", "C", "C", "C", "C", "C", "C", "C", "C", "C", "C", "C", "C", "C", "C", "C", "C", "C", "C", "C", "C", "C", "C", "C", "C", "C", "C", "C", "C", "C", "C", "C", "C", "C", "C", "C", "C", "C", "C", "C", "C", "C", "C", "C", "C", "C", "C", "C", "C", "C", "C", "C", "C", "C", "C", "C", "C", "C", "C", "C", "C", "C", "C", "C", "C", "C", "C", "C", "C", "C", "C", "C", "C", "C", "C", "C", "C", "C", "C", "C", "C", "C", "C", "C", "C", "C", "C", "C", "C", "C", "C", "C", "C", "C", "C", "C", "C", "C", "C", "C", "C", "C", "C", "C", "C", "C", "C", "C", "C", "C", "C", "C", "C", "C", "C", "C", "C", "C", "C", "C", "C", "C", "C", "C", "C", "C", "C", "C", "H", "H", "H", "H", "H", "H", "H", "H", "B", "B", "Ni", "Ni", "Ni", "Ni", "Ni", "Ni", "B", "B", "Ni", "Ni", "B", "B", "Ni", "Ni", "Ni", "Ni", "Ni", "Ni", "Ni", "Ni", "B", "B", "B", "B", "Ni", "Ni", "Ni", "Ni", "Ni", "Ni", "Ni", "Ni", "B", "B", "B", "B", "Ni", "Ni", "Ni", "Ni", "Ni", "Ni", "Ni", "Ni", "B", "B", "B", "B", "Ni", "Ni", "Ni", "Ni", "Ni", "Ni", "Ni", "Ni", "B", "B", "B", "B", "Ni", "Ni", "Ni", "Ni", "Ni", "Ni", "Ni", "Ni", "B", "B", "Ni", "Ni", "B", "B", "Ni", "Ni", "Ni", "Ni", "Ni", "Ni", "B", "B", "H", "H", "H", "H", "H", "H", "H", "H", "C", "C", "C", "C", "C", "C", "C", "C", "C", "C", "C", "C", "C", "C", "C", "C", "C", "C", "C", "C", "C", "C", "C", "C", "C", "C", "C", "C", "C", "C", "C", "C", "C", "C", "C", "C", "C", "C", "C", "C", "C", "C", "C", "C", "C", "C", "C", "C", "C", "C", "C", "C", "C", "C", "C", "C", "C", "C", "C", "C", "C", "C", "C", "C", "C", "C", "C", "C", "C", "C", "C", "C", "C", "C", "C", "C", "C", "C", "C", "C", "C", "C", "C", "C", "C", "C", "C", "C", "C", "C", "C", "C", "C", "C", "C", "C", "C", "C", "C", "C", "C", "C", "C", "C", "C", "C", "C", "C", "C", "C", "C", "C", "C", "C", "C", "C", "C", "C", "C", "C", "C", "C", "C", "C", "C", "C", "C", "C", "C", "C", "C", "C", "C", "C", "C", "C", "C", "C", "C", "C", "C", "C", "C", "C", "C", "C", "C", "C", "C", "C", "C", "C", "H", "H", "H", "H", "H", "H", "H", "H", "B", "B", "Ni", "Ni", "Ni", "Ni", "Ni", "Ni", "B", "B", "Ni", "Ni", "B", "B", "Ni", "Ni", "Ni", "Ni", "Ni", "Ni", "Ni", "Ni", "B", "B", "B", "B", "Ni", "Ni", "Ni", "Ni", "Ni", "Ni", "Ni", "Ni", "B", "B", "B", "B", "Ni", "Ni", "Ni", "Ni", "Ni", "Ni", "Ni", "Ni", "B", "B", "B", "B", "Ni", "Ni", "Ni", "Ni", "Ni", "Ni", "Ni", "Ni", "B", "B"], "cartesian_positions_angstrom": [[-3.25, -2.15, -14.239], [-1.992, 1.626, -14.242], [-4.844, 3.767, -14.103], [-6.102, -0.008, -14.1], [-3.546, -4.146, -13.767], [-2.287, -0.37, -13.766], [-5.239, -2.451, -13.761], [-3.982, 1.323, -13.759], [-2.685, -6.571, -13.494], [-1.427, -2.794, -13.49], [-3.046, 3.081, -13.273], [-4.303, -0.694, -13.269], [-2.007, 1.674, -12.113], [-3.266, -2.101, -12.104], [-5.537, 0.882, -12.044], [-4.278, 4.655, -12.051], [-4.497, 2.604, -11.775], [-5.756, -1.175, -11.773], [-1.168, -0.698, -11.691], [-2.424, -4.477, -11.696], [-4.992, -3.601, -11.592], [-3.735, 0.177, -11.585], [-2.709, -6.472, -11.48], [-1.454, -2.693, -11.474], [-3.773, -2.536, -8.943], [-3.767, 2.502, -8.957], [-6.294, -2.546, -8.94], [-1.264, 0.023, -8.953], [-6.282, 0.028, -8.953], [-1.25, -2.548, -8.946], [-3.773, 0.022, -8.96], [-3.766, -5.012, -8.936], [-3.775, -2.969, -7.938], [-3.768, -4.577, -7.931], [-3.772, 2.07, -7.95], [-1.254, -2.97, -7.938], [-1.263, 0.451, -7.946], [-6.281, 0.454, -7.946], [-6.294, -2.973, -7.934], [-3.776, 0.455, -7.948], [-2.521, 0.094, -7.134], [-2.516, -2.613, -7.13], [-5.033, -2.612, -7.129], [-5.028, 0.094, -7.127], [-2.505, -4.938, -7.132], [-0.002, 0.098, -7.134], [-5.029, 2.422, -7.131], [-2.515, 2.423, -7.132], [-2.514, 1.258, -6.143], [-5.037, 3.779, -6.319], [-5.035, -1.261, -6.312], [-2.521, -1.26, -6.316], [-2.516, -3.777, -6.144], [-2.52, -6.29, -6.312], [-5.03, 1.26, -6.139], [-5.031, -3.777, -6.144], [-1.257, -3.776, -5.297], [-3.777, -1.257, -5.385], [-3.783, 3.775, -5.387], [-1.256, 1.255, -5.293], [-6.295, -1.257, -5.39], [-3.771, 1.258, -5.296], [-1.26, -1.262, -5.394], [-3.774, -3.773, -5.298], [-6.294, -0.005, -4.45], [-3.777, 2.526, -4.449], [-1.258, -0.012, -4.451], [-3.776, -0.008, -4.447], [-3.777, -5.04, -4.451], [-6.294, -2.51, -4.451], [-1.259, -2.511, -4.45], [-3.777, -2.508, -4.45], [-2.518, -5.036, -3.561], [-2.518, -2.518, -3.561], [-2.518, 0.0, -3.561], [-5.036, -2.518, -3.561], [-5.036, 0.0, -3.561], [-5.036, 2.518, -3.561], [-2.518, -7.553, -3.561], [-5.036, -5.036, -3.561], [-2.518, -3.777, -2.67], [-2.518, -1.259, -2.67], [-2.518, 1.259, -2.67], [-5.036, -1.259, -2.67], [-5.036, 1.259, -2.67], [-5.036, 3.777, -2.67], [-2.518, -6.294, -2.67], [-5.036, -3.777, -2.67], [-6.294, -1.259, -1.78], [-6.294, 1.259, -1.78], [-1.259, -1.259, -1.78], [-3.777, -3.777, -1.78], [-3.777, -1.259, -1.78], [-3.777, 1.259, -1.78], [-6.294, -3.777, -1.78], [-1.259, 1.259, -1.78], [-6.294, 0.0, -0.89], [-1.259, -2.518, -0.89], [-1.259, 0.0, -0.89], [-3.777, -2.518, -0.89], [-3.777, 0.0, -0.89], [-3.777, 2.518, -0.89], [-6.294, -2.518, -0.89], [-3.777, -5.036, -0.89], [-5.036, -2.518, 0.0], [-5.036, 0.0, 0.0], [-5.036, 2.518, 0.0], [-2.518, -5.036, 0.0], [-2.518, -2.518, 0.0], [-2.518, 0.0, 0.0], [-5.036, -5.036, 0.0], [-2.518, -7.553, 0.0], [-5.036, -1.259, 0.89], [-5.036, 1.259, 0.89], [-5.036, 3.777, 0.89], [-2.518, -3.777, 0.89], [-2.518, -1.259, 0.89], [-2.518, 1.259, 0.89], [-5.036, -3.777, 0.89], [-2.518, -6.294, 0.89], [-3.777, -3.777, 1.78], [-3.777, -1.259, 1.78], [-3.777, 1.259, 1.78], [-6.294, -1.259, 1.78], [-6.294, 1.259, 1.78], [-1.259, -1.259, 1.78], [-1.259, 1.259, 1.78], [-6.294, -3.777, 1.78], [-3.777, -2.518, 2.67], [-3.777, 0.0, 2.67], [-3.777, 2.518, 2.67], [-6.294, 0.0, 2.67], [-1.259, -2.518, 2.67], [-1.259, 0.0, 2.67], [-3.777, -5.036, 2.67], [-6.294, -2.518, 2.67], [-2.518, -5.036, 3.561], [-2.518, -2.518, 3.561], [-2.518, 0.0, 3.561], [-5.036, -2.518, 3.561], [-5.036, 0.0, 3.561], [-5.036, 2.518, 3.561], [-2.518, -7.553, 3.561], [-5.036, -5.036, 3.561], [-5.047, -1.259, 4.451], [-2.502, 1.259, 4.45], [-2.512, -6.294, 4.452], [-2.512, -1.259, 4.448], [-5.049, 3.776, 4.452], [-5.042, 1.258, 4.448], [-2.504, -3.776, 4.447], [-5.044, -3.777, 4.452], [-6.297, -1.26, 5.394], [-3.774, 1.256, 5.291], [-3.772, -3.778, 5.292], [-1.265, -1.259, 5.393], [-3.778, -1.259, 5.29], [-3.781, -6.296, 5.293], [-1.256, -3.781, 5.385], [-3.781, 3.775, 5.295], [-6.298, -2.52, 6.317], [-3.777, -5.034, 6.141], [-1.26, -2.522, 6.311], [-3.777, -2.519, 6.138], [-6.295, 0.001, 6.316], [-3.779, -0.0, 6.141], [-1.26, -0.001, 6.318], [-3.775, 2.512, 6.141], [-4.941, -2.523, 7.126], [-2.614, -2.524, 7.126], [-4.941, 0.001, 7.13], [-4.941, -5.043, 7.129], [-7.652, -2.521, 7.135], [-2.617, -0.004, 7.13], [-4.943, 2.506, 7.125], [-2.614, -5.036, 7.132], [-4.578, 3.768, 7.927], [-2.968, -3.778, 7.943], [-4.58, -1.261, 7.932], [-4.579, -3.782, 7.931], [-2.968, -1.267, 7.94], [-2.983, 1.259, 7.925], [-4.593, 1.256, 7.948], [-2.973, -6.295, 7.944], [-5.01, -3.786, 8.937], [-2.54, -3.779, 8.951], [-5.001, 3.767, 8.936], [-5.002, -1.257, 8.94], [-2.547, -1.264, 8.949], [-2.553, 1.265, 8.932], [-5.024, 1.255, 8.954], [-2.549, -6.292, 8.958], [-4.906, -3.644, 11.513], [-3.647, 0.133, 11.525], [-2.623, -6.513, 11.622], [-1.366, -2.736, 11.626], [-2.67, 1.915, 11.732], [-3.932, -1.858, 11.738], [-4.378, 3.649, 11.808], [-5.638, -0.124, 11.807], [-5.858, -2.181, 12.074], [-4.598, 1.596, 12.083], [-3.089, -4.235, 12.14], [-1.83, -0.459, 12.145], [-0.794, -1.868, 13.307], [-2.055, -5.644, 13.305], [-4.928, -3.544, 13.527], [-3.669, 0.232, 13.534], [-4.891, 4.925, 13.798], [-6.151, 1.147, 13.798], [-1.55, 1.583, 13.803], [-2.809, -2.194, 13.804], [-4.028, 2.482, 14.135], [-5.289, -1.295, 14.134], [-3.106, -4.191, 14.272], [-1.845, -0.414, 14.274], [-2.98, 1.095, 15.301], [-4.239, -2.683, 15.298], [-0.832, -1.822, 15.441], [-2.092, -5.599, 15.44], [-3.295, -0.913, 15.776], [-4.554, -4.689, 15.775], [-6.246, -3.009, 15.796], [-4.986, 0.768, 15.797], [-1.17, 0.419, 16.126], [-2.429, -3.358, 16.126], [-4.052, 2.557, 16.271], [-5.312, -1.22, 16.27], [-5.172, 4.036, 17.267], [-6.432, 0.259, 17.266], [-3.017, 1.147, 17.432], [-4.276, -2.63, 17.431], [-5.498, 2.05, 17.752], [-6.757, -1.726, 17.751], [-3.401, -5.072, 17.789], [-2.142, -1.296, 17.789], [-3.364, 3.385, 18.11], [-4.623, -0.392, 18.11], [-1.211, 0.495, 18.274], [-2.471, -3.282, 18.274], [-2.331, 1.974, 19.27], [-3.591, -1.803, 19.269], [-5.211, 4.113, 19.416], [-6.471, 0.336, 19.416], [-2.654, -0.013, 19.744], [-3.913, -3.79, 19.745], [-5.604, -2.109, 19.765], [-4.345, 1.668, 19.764], [-3.031, -6.234, 20.103], [-1.772, -2.459, 20.102], [-3.405, 3.439, 20.244], [-4.665, -0.34, 20.241], [-5.766, -9.705, -14.241], [-4.51, -5.927, -14.24], [-7.361, -3.786, -14.1], [-8.619, -7.562, -14.103], [-6.062, -11.7, -13.768], [-4.803, -7.924, -13.766], [-7.756, -10.007, -13.765], [-6.498, -6.23, -13.761], [-5.202, -14.126, -13.499], [-3.942, -10.35, -13.49], [-5.563, -4.473, -13.272], [-6.819, -8.25, -13.274], [-4.523, -5.879, -12.108], [-5.784, -9.655, -12.108], [-8.056, -6.672, -12.036], [-6.797, -2.897, -12.053], [-7.015, -4.952, -11.775], [-8.273, -8.728, -11.782], [-3.685, -8.251, -11.689], [-4.944, -12.031, -11.692], [-7.508, -11.155, -11.593], [-6.252, -7.377, -11.589], [-5.228, -14.026, -11.489], [-3.973, -10.249, -11.474], [-6.288, -10.048, -8.954], [-6.295, -5.012, -8.946], [-8.811, -10.054, -8.948], [-3.772, -7.586, -8.946], [-8.81, -7.584, -8.945], [-3.777, -10.054, -8.945], [-6.285, -7.589, -8.953], [-6.287, -12.621, -8.939], [-6.291, -9.622, -7.946], [-6.284, -13.044, -7.931], [-6.294, -4.583, -7.938], [-3.774, -9.625, -7.939], [-3.768, -8.014, -7.938], [-8.808, -8.01, -7.938], [-8.812, -9.621, -7.943], [-6.286, -8.011, -7.938], [-5.025, -7.65, -7.128], [-5.033, -9.98, -7.131], [-7.553, -9.976, -7.134], [-7.549, -7.655, -7.129], [-5.024, -12.686, -7.12], [-2.516, -7.647, -7.122], [-7.552, -4.944, -7.128], [-5.031, -4.938, -7.134], [-5.035, -6.292, -6.318], [-7.551, -3.78, -6.138], [-7.552, -8.818, -6.137], [-5.032, -8.817, -6.14], [-5.037, -11.329, -6.31], [-5.031, -13.852, -6.137], [-7.558, -6.299, -6.315], [-7.561, -11.329, -6.315], [-3.778, -11.33, -5.386], [-6.291, -8.81, -5.292], [-6.29, -3.777, -5.295], [-3.779, -6.294, -5.385], [-8.81, -8.811, -5.291], [-6.296, -6.291, -5.396], [-3.775, -8.815, -5.293], [-6.301, -11.332, -5.392], [-8.812, -7.542, -4.448], [-6.294, -5.043, -4.45], [-3.776, -7.546, -4.45], [-6.295, -7.54, -4.452], [-6.294, -12.582, -4.451], [-8.812, -10.082, -4.45], [-3.777, -10.083, -4.447], [-6.295, -10.08, -4.452], [-5.035, -12.589, -3.561], [-5.035, -10.071, -3.561], [-5.035, -7.553, -3.561], [-7.553, -10.071, -3.561], [-7.553, -7.553, -3.561], [-7.553, -5.036, -3.561], [-5.035, -15.106, -3.561], [-7.553, -12.589, -3.561], [-5.035, -11.33, -2.67], [-5.035, -8.812, -2.67], [-5.035, -6.294, -2.67], [-7.553, -8.812, -2.67], [-7.553, -6.294, -2.67], [-7.553, -3.777, -2.67], [-5.035, -13.848, -2.67], [-7.553, -11.33, -2.67], [-8.812, -8.812, -1.78], [-8.812, -6.294, -1.78], [-3.777, -8.812, -1.78], [-6.294, -11.33, -1.78], [-6.294, -8.812, -1.78], [-6.294, -6.294, -1.78], [-8.812, -11.33, -1.78], [-3.777, -6.294, -1.78], [-8.812, -7.553, -0.89], [-3.777, -10.071, -0.89], [-3.777, -7.553, -0.89], [-6.294, -10.071, -0.89], [-6.294, -7.553, -0.89], [-6.294, -5.036, -0.89], [-8.812, -10.071, -0.89], [-6.294, -12.589, -0.89], [-7.553, -10.071, 0.0], [-7.553, -7.553, 0.0], [-7.553, -5.036, 0.0], [-5.035, -12.589, 0.0], [-5.035, -10.071, 0.0], [-5.035, -7.553, 0.0], [-7.553, -12.589, 0.0], [-5.035, -15.106, 0.0], [-7.553, -8.812, 0.89], [-7.553, -6.294, 0.89], [-7.553, -3.777, 0.89], [-5.035, -11.33, 0.89], [-5.035, -8.812, 0.89], [-5.035, -6.294, 0.89], [-7.553, -11.33, 0.89], [-5.035, -13.848, 0.89], [-6.294, -11.33, 1.78], [-6.294, -8.812, 1.78], [-6.294, -6.294, 1.78], [-8.812, -8.812, 1.78], [-8.812, -6.294, 1.78], [-3.777, -8.812, 1.78], [-3.777, -6.294, 1.78], [-8.812, -11.33, 1.78], [-6.294, -10.071, 2.67], [-6.294, -7.553, 2.67], [-6.294, -5.036, 2.67], [-8.812, -7.553, 2.67], [-3.777, -10.071, 2.67], [-3.777, -7.553, 2.67], [-6.294, -12.589, 2.67], [-8.812, -10.071, 2.67], [-5.035, -12.589, 3.561], [-5.035, -10.071, 3.561], [-5.035, -7.553, 3.561], [-7.553, -10.071, 3.561], [-7.553, -7.553, 3.561], [-7.553, -5.036, 3.561], [-5.035, -15.106, 3.561], [-7.553, -12.589, 3.561], [-7.534, -8.812, 4.447], [-5.051, -6.294, 4.452], [-5.043, -13.847, 4.45], [-5.044, -8.812, 4.448], [-7.541, -3.776, 4.45], [-7.549, -6.294, 4.449], [-5.045, -11.33, 4.451], [-7.546, -11.33, 4.453], [-8.806, -8.812, 5.288], [-6.302, -6.298, 5.394], [-6.295, -11.328, 5.394], [-3.776, -8.814, 5.293], [-6.29, -8.817, 5.389], [-6.291, -13.849, 5.392], [-3.778, -11.331, 5.294], [-6.294, -3.78, 5.391], [-8.809, -10.067, 6.14], [-6.293, -12.588, 6.317], [-3.779, -10.071, 6.141], [-6.293, -10.071, 6.321], [-8.808, -7.556, 6.14], [-6.294, -7.559, 6.315], [-3.779, -7.557, 6.142], [-6.298, -5.039, 6.318], [-7.649, -10.07, 7.132], [-4.939, -10.072, 7.136], [-7.647, -7.556, 7.131], [-7.648, -12.586, 7.13], [-9.974, -10.071, 7.13], [-4.943, -7.563, 7.132], [-7.654, -5.037, 7.132], [-4.936, -12.594, 7.13], [-8.015, -3.78, 7.942], [-4.581, -11.335, 7.941], [-8.005, -8.812, 7.944], [-8.001, -11.328, 7.946], [-4.59, -8.816, 7.952], [-4.584, -6.303, 7.94], [-8.004, -6.298, 7.945], [-4.581, -13.851, 7.945], [-7.577, -11.331, 8.954], [-5.008, -11.331, 8.949], [-7.585, -3.779, 8.95], [-7.573, -8.812, 8.949], [-5.021, -8.814, 8.958], [-5.01, -6.298, 8.948], [-7.581, -6.298, 8.953], [-5.014, -13.85, 8.955], [-7.421, -11.197, 11.513], [-6.166, -7.42, 11.516], [-5.141, -14.068, 11.627], [-3.883, -10.289, 11.628], [-5.192, -5.638, 11.731], [-6.449, -9.412, 11.731], [-6.896, -3.902, 11.803], [-8.155, -7.68, 11.81], [-8.374, -9.736, 12.08], [-7.116, -5.958, 12.082], [-5.606, -11.789, 12.139], [-4.349, -8.011, 12.145], [-3.312, -9.421, 13.306], [-4.573, -13.197, 13.308], [-7.446, -11.098, 13.527], [-6.188, -7.32, 13.53], [-7.409, -2.628, 13.795], [-8.669, -6.405, 13.799], [-4.068, -5.97, 13.801], [-5.328, -9.747, 13.801], [-6.547, -5.071, 14.134], [-7.806, -8.848, 14.136], [-5.623, -11.743, 14.273], [-4.364, -7.967, 14.272], [-5.498, -6.459, 15.298], [-6.756, -10.236, 15.298], [-3.35, -9.375, 15.44], [-4.609, -13.152, 15.442], [-5.812, -8.466, 15.775], [-7.071, -12.242, 15.776], [-8.762, -10.562, 15.797], [-7.504, -6.785, 15.797], [-3.688, -7.134, 16.125], [-4.946, -10.91, 16.126], [-6.57, -4.996, 16.27], [-7.829, -8.773, 16.271], [-7.691, -3.517, 17.266], [-8.949, -7.294, 17.267], [-5.535, -6.406, 17.432], [-6.794, -10.183, 17.432], [-8.016, -5.503, 17.752], [-9.274, -9.279, 17.752], [-5.918, -12.625, 17.79], [-4.66, -8.849, 17.789], [-5.882, -4.168, 18.11], [-7.14, -7.944, 18.111], [-3.73, -7.058, 18.274], [-4.988, -10.834, 18.274], [-4.85, -5.579, 19.27], [-6.108, -9.356, 19.27], [-7.729, -3.44, 19.416], [-8.988, -7.216, 19.417], [-5.172, -7.566, 19.745], [-6.43, -11.343, 19.745], [-8.121, -9.662, 19.766], [-6.862, -5.885, 19.765], [-5.548, -13.788, 20.101], [-4.29, -10.011, 20.102], [-5.923, -4.115, 20.244], [-7.181, -7.892, 20.243]]}, "structure_relaxed_in_r2scan": {"lattice_angstrom": [[-5.035, 5.035, 0.0], [-5.035, -15.106, 0.0], [1.26, -5.493, 35.66]], "species": ["B", "B", "Ni", "Ni", "Ni", "Ni", "Ni", "Ni", "Ni", "Ni", "B", "B", "Ni", "Ni", "B", "B", "Ni", "Ni", "Ni", "Ni", "Ni", "Ni", "B", "B", "H", "H", "H", "H", "H", "H", "H", "H", "C", "C", "C", "C", "C", "C", "C", "C", "C", "C", "C", "C", "C", "C", "C", "C", "C", "C", "C", "C", "C", "C", "C", "C", "C", "C", "C", "C", "C", "C", "C", "C", "C", "C", "C", "C", "C", "C", "C", "C", "C", "C", "C", "C", "C", "C", "C", "C", "C", "C", "C", "C", "C", "C", "C", "C", "C", "C", "C", "C", "C", "C", "C", "C", "C", "C", "C", "C", "C", "C", "C", "C", "C", "C", "C", "C", "C", "C", "C", "C", "C", "C", "C", "C", "C", "C", "C", "C", "C", "C", "C", "C", "C", "C", "C", "C", "C", "C", "C", "C", "C", "C", "C", "C", "C", "C", "C", "C", "C", "C", "C", "C", "C", "C", "C", "C", "C", "C", "C", "C", "C", "C", "C", "C", "C", "C", "C", "C", "C", "C", "C", "C", "C", "C", "C", "C", "C", "C", "C", "C", "C", "C", "C", "C", "C", "C", "C", "C", "C", "C", "C", "C", "H", "H", "H", "H", "H", "H", "H", "H", "B", "B", "Ni", "Ni", "Ni", "Ni", "Ni", "Ni", "B", "B", "Ni", "Ni", "B", "B", "Ni", "Ni", "Ni", "Ni", "Ni", "Ni", "Ni", "Ni", "B", "B", "B", "B", "Ni", "Ni", "Ni", "Ni", "Ni", "Ni", "Ni", "Ni", "B", "B", "B", "B", "Ni", "Ni", "Ni", "Ni", "Ni", "Ni", "Ni", "Ni", "B", "B", "B", "B", "Ni", "Ni", "Ni", "Ni", "Ni", "Ni", "Ni", "Ni", "B", "B", "B", "B", "Ni", "Ni", "Ni", "Ni", "Ni", "Ni", "Ni", "Ni", "B", "B", "Ni", "Ni", "B", "B", "Ni", "Ni", "Ni", "Ni", "Ni", "Ni", "B", "B", "H", "H", "H", "H", "H", "H", "H", "H", "C", "C", "C", "C", "C", "C", "C", "C", "C", "C", "C", "C", "C", "C", "C", "C", "C", "C", "C", "C", "C", "C", "C", "C", "C", "C", "C", "C", "C", "C", "C", "C", "C", "C", "C", "C", "C", "C", "C", "C", "C", "C", "C", "C", "C", "C", "C", "C", "C", "C", "C", "C", "C", "C", "C", "C", "C", "C", "C", "C", "C", "C", "C", "C", "C", "C", "C", "C", "C", "C", "C", "C", "C", "C", "C", "C", "C", "C", "C", "C", "C", "C", "C", "C", "C", "C", "C", "C", "C", "C", "C", "C", "C", "C", "C", "C", "C", "C", "C", "C", "C", "C", "C", "C", "C", "C", "C", "C", "C", "C", "C", "C", "C", "C", "C", "C", "C", "C", "C", "C", "C", "C", "C", "C", "C", "C", "C", "C", "C", "C", "C", "C", "C", "C", "C", "C", "C", "C", "C", "C", "C", "C", "C", "C", "C", "C", "C", "C", "C", "C", "C", "C", "H", "H", "H", "H", "H", "H", "H", "H", "B", "B", "Ni", "Ni", "Ni", "Ni", "Ni", "Ni", "B", "B", "Ni", "Ni", "B", "B", "Ni", "Ni", "Ni", "Ni", "Ni", "Ni", "Ni", "Ni", "B", "B", "B", "B", "Ni", "Ni", "Ni", "Ni", "Ni", "Ni", "Ni", "Ni", "B", "B", "B", "B", "Ni", "Ni", "Ni", "Ni", "Ni", "Ni", "Ni", "Ni", "B", "B", "B", "B", "Ni", "Ni", "Ni", "Ni", "Ni", "Ni", "Ni", "Ni", "B", "B"], "cartesian_positions_angstrom": [[-3.261, -2.136, -14.356], [-2.003, 1.64, -14.357], [-4.842, 3.771, -14.174], [-6.1, -0.006, -14.173], [-3.554, -4.141, -13.864], [-2.295, -0.364, -13.863], [-5.248, -2.436, -13.852], [-3.991, 1.339, -13.851], [-2.708, -6.573, -13.612], [-1.45, -2.797, -13.613], [-3.046, 3.098, -13.375], [-4.305, -0.678, -13.37], [-1.991, 1.684, -12.22], [-3.249, -2.093, -12.217], [-5.512, 0.882, -12.183], [-4.254, 4.658, -12.182], [-4.485, 2.606, -11.861], [-5.744, -1.172, -11.861], [-1.154, -0.695, -11.813], [-2.411, -4.473, -11.816], [-4.986, -3.594, -11.685], [-3.727, 0.181, -11.678], [-2.69, -6.475, -11.608], [-1.431, -2.698, -11.61], [-3.774, -2.535, -8.952], [-3.778, 2.496, -8.955], [-6.294, -2.54, -8.956], [-1.262, 0.021, -8.953], [-6.298, 0.023, -8.954], [-1.261, -2.536, -8.947], [-3.778, 0.018, -8.954], [-3.776, -5.016, -8.951], [-3.776, -2.963, -7.944], [-3.776, -4.589, -7.944], [-3.777, 2.07, -7.946], [-1.258, -2.966, -7.943], [-1.26, 0.446, -7.945], [-6.293, 0.447, -7.945], [-6.295, -2.966, -7.948], [-3.776, 0.448, -7.944], [-2.518, 0.09, -7.133], [-2.516, -2.608, -7.132], [-5.038, -2.609, -7.134], [-5.035, 0.092, -7.132], [-2.515, -4.945, -7.132], [-0.001, 0.091, -7.133], [-5.035, 2.426, -7.135], [-2.518, 2.427, -7.135], [-2.518, 1.26, -6.146], [-5.034, 3.774, -6.327], [-5.034, -1.259, -6.325], [-2.515, -1.259, -6.325], [-2.516, -3.777, -6.145], [-2.515, -6.296, -6.326], [-5.034, 1.261, -6.144], [-5.037, -3.777, -6.145], [-1.258, -3.776, -5.29], [-3.774, -1.259, -5.395], [-3.775, 3.776, -5.396], [-1.26, 1.258, -5.292], [-6.293, -1.257, -5.394], [-3.776, 1.258, -5.294], [-1.256, -1.259, -5.394], [-3.777, -3.776, -5.294], [-6.294, -0.008, -4.452], [-3.776, 2.526, -4.453], [-1.259, -0.01, -4.452], [-3.777, -0.009, -4.452], [-3.777, -5.045, -4.454], [-6.294, -2.508, -4.452], [-1.258, -2.508, -4.452], [-3.777, -2.509, -4.452], [-2.518, -5.036, -3.561], [-2.518, -2.518, -3.561], [-2.518, 0.0, -3.561], [-5.036, -2.518, -3.561], [-5.036, 0.0, -3.561], [-5.036, 2.518, -3.561], [-2.518, -7.553, -3.561], [-5.036, -5.036, -3.561], [-2.518, -3.777, -2.67], [-2.518, -1.259, -2.67], [-2.518, 1.259, -2.67], [-5.036, -1.259, -2.67], [-5.036, 1.259, -2.67], [-5.036, 3.777, -2.67], [-2.518, -6.294, -2.67], [-5.036, -3.777, -2.67], [-6.294, -1.259, -1.78], [-6.294, 1.259, -1.78], [-1.259, -1.259, -1.78], [-3.777, -3.777, -1.78], [-3.777, -1.259, -1.78], [-3.777, 1.259, -1.78], [-6.294, -3.777, -1.78], [-1.259, 1.259, -1.78], [-6.294, 0.0, -0.89], [-1.259, -2.518, -0.89], [-1.259, 0.0, -0.89], [-3.777, -2.518, -0.89], [-3.777, 0.0, -0.89], [-3.777, 2.518, -0.89], [-6.294, -2.518, -0.89], [-3.777, -5.036, -0.89], [-5.036, -2.518, 0.0], [-5.036, 0.0, 0.0], [-5.036, 2.518, 0.0], [-2.518, -5.036, 0.0], [-2.518, -2.518, 0.0], [-2.518, 0.0, 0.0], [-5.036, -5.036, 0.0], [-2.518, -7.553, 0.0], [-5.036, -1.259, 0.89], [-5.036, 1.259, 0.89], [-5.036, 3.777, 0.89], [-2.518, -3.777, 0.89], [-2.518, -1.259, 0.89], [-2.518, 1.259, 0.89], [-5.036, -3.777, 0.89], [-2.518, -6.294, 0.89], [-3.777, -3.777, 1.78], [-3.777, -1.259, 1.78], [-3.777, 1.259, 1.78], [-6.294, -1.259, 1.78], [-6.294, 1.259, 1.78], [-1.259, -1.259, 1.78], [-1.259, 1.259, 1.78], [-6.294, -3.777, 1.78], [-3.777, -2.518, 2.67], [-3.777, 0.0, 2.67], [-3.777, 2.518, 2.67], [-6.294, 0.0, 2.67], [-1.259, -2.518, 2.67], [-1.259, 0.0, 2.67], [-3.777, -5.036, 2.67], [-6.294, -2.518, 2.67], [-2.518, -5.036, 3.561], [-2.518, -2.518, 3.561], [-2.518, 0.0, 3.561], [-5.036, -2.518, 3.561], [-5.036, 0.0, 3.561], [-5.036, 2.518, 3.561], [-2.518, -7.553, 3.561], [-5.036, -5.036, 3.561], [-5.044, -1.259, 4.45], [-2.508, 1.259, 4.451], [-2.51, -6.295, 4.449], [-2.508, -1.259, 4.449], [-5.043, 3.776, 4.449], [-5.044, 1.259, 4.449], [-2.511, -3.776, 4.45], [-5.044, -3.777, 4.451], [-6.295, -1.259, 5.393], [-3.777, 1.259, 5.293], [-3.776, -3.778, 5.295], [-1.258, -1.261, 5.392], [-3.776, -1.259, 5.291], [-3.777, -6.293, 5.291], [-1.26, -3.778, 5.392], [-3.776, 3.778, 5.29], [-6.293, -2.518, 6.322], [-3.78, -5.036, 6.145], [-1.259, -2.519, 6.321], [-3.777, -2.517, 6.143], [-6.294, -0.001, 6.322], [-3.777, -0.001, 6.144], [-1.258, -0.003, 6.323], [-3.774, 2.519, 6.141], [-4.945, -2.517, 7.131], [-2.607, -2.517, 7.13], [-4.946, 0.0, 7.131], [-4.946, -5.036, 7.132], [-7.645, -2.516, 7.131], [-2.608, -0.003, 7.132], [-4.944, 2.518, 7.128], [-2.609, -5.036, 7.131], [-4.586, 3.775, 7.941], [-2.966, -3.777, 7.941], [-4.588, -1.258, 7.941], [-4.588, -3.776, 7.94], [-2.967, -1.26, 7.944], [-2.964, 1.259, 7.94], [-4.588, 1.26, 7.942], [-2.968, -6.294, 7.943], [-5.019, -3.78, 8.944], [-2.543, -3.779, 8.951], [-5.012, 3.775, 8.95], [-5.016, -1.258, 8.947], [-2.54, -1.259, 8.951], [-2.535, 1.259, 8.946], [-5.015, 1.258, 8.949], [-2.539, -6.292, 8.954], [-4.94, -3.642, 11.595], [-3.679, 0.134, 11.597], [-2.642, -6.522, 11.661], [-1.384, -2.747, 11.67], [-2.696, 1.908, 11.797], [-3.957, -1.868, 11.802], [-4.402, 3.643, 11.845], [-5.66, -0.132, 11.846], [-5.893, -2.186, 12.166], [-4.632, 1.59, 12.165], [-3.121, -4.248, 12.202], [-1.861, -0.471, 12.202], [-0.806, -1.885, 13.359], [-2.065, -5.663, 13.354], [-4.92, -3.544, 13.597], [-3.661, 0.232, 13.598], [-4.897, 4.908, 13.836], [-6.157, 1.13, 13.837], [-1.557, 1.576, 13.846], [-2.816, -2.2, 13.849], [-4.046, 2.476, 14.157], [-5.305, -1.3, 14.158], [-3.109, -4.206, 14.341], [-1.849, -0.429, 14.341], [-2.975, 1.098, 15.369], [-4.235, -2.679, 15.37], [-0.828, -1.83, 15.499], [-2.088, -5.607, 15.498], [-3.307, -0.912, 15.833], [-4.566, -4.689, 15.832], [-6.252, -3.007, 15.847], [-4.992, 0.77, 15.848], [-1.172, 0.413, 16.177], [-2.431, -3.363, 16.177], [-4.056, 2.554, 16.321], [-5.316, -1.222, 16.321], [-5.162, 4.043, 17.324], [-6.421, 0.266, 17.323], [-3.015, 1.149, 17.481], [-4.274, -2.628, 17.481], [-5.493, 2.056, 17.808], [-6.752, -1.72, 17.808], [-3.394, -5.079, 17.835], [-2.135, -1.302, 17.835], [-3.354, 3.382, 18.163], [-4.614, -0.395, 18.162], [-1.207, 0.488, 18.32], [-2.466, -3.288, 18.32], [-2.312, 1.977, 19.323], [-3.572, -1.8, 19.322], [-5.197, 4.118, 19.467], [-6.456, 0.341, 19.467], [-2.636, -0.016, 19.795], [-3.894, -3.792, 19.796], [-5.581, -2.11, 19.811], [-4.321, 1.666, 19.811], [-3.023, -6.228, 20.146], [-1.764, -2.451, 20.145], [-3.393, 3.433, 20.274], [-4.652, -0.344, 20.274], [-5.779, -9.689, -14.357], [-4.52, -5.912, -14.356], [-7.359, -3.782, -14.172], [-8.618, -7.559, -14.173], [-6.071, -11.694, -13.865], [-4.812, -7.918, -13.863], [-7.766, -9.99, -13.855], [-6.508, -6.214, -13.851], [-5.226, -14.127, -13.614], [-3.967, -10.35, -13.613], [-5.563, -4.456, -13.373], [-6.822, -8.233, -13.373], [-4.508, -5.87, -12.218], [-5.767, -9.647, -12.218], [-8.03, -6.672, -12.18], [-6.772, -2.896, -12.183], [-7.003, -4.949, -11.86], [-8.262, -8.725, -11.864], [-3.672, -8.248, -11.814], [-4.932, -12.026, -11.815], [-7.503, -11.147, -11.687], [-6.245, -7.372, -11.68], [-5.208, -14.028, -11.613], [-3.95, -10.252, -11.61], [-6.294, -10.048, -8.954], [-6.296, -5.015, -8.956], [-8.813, -10.05, -8.951], [-3.778, -7.577, -8.952], [-8.813, -7.574, -8.951], [-3.776, -10.052, -8.947], [-6.295, -7.574, -8.956], [-6.293, -12.613, -8.953], [-6.295, -9.622, -7.946], [-6.293, -13.037, -7.945], [-6.295, -4.589, -7.947], [-3.778, -9.623, -7.942], [-3.778, -8.002, -7.943], [-8.814, -7.999, -7.944], [-8.811, -9.624, -7.944], [-6.294, -8.001, -7.944], [-5.037, -7.644, -7.133], [-5.038, -9.981, -7.135], [-7.552, -9.98, -7.132], [-7.554, -7.645, -7.133], [-5.036, -12.678, -7.129], [-2.518, -7.647, -7.133], [-7.554, -4.946, -7.134], [-5.037, -4.945, -7.134], [-5.037, -6.294, -6.326], [-7.552, -3.779, -6.144], [-7.552, -8.813, -6.143], [-5.037, -8.814, -6.146], [-5.036, -11.327, -6.324], [-5.036, -13.849, -6.143], [-7.551, -6.295, -6.326], [-7.549, -11.331, -6.326], [-3.776, -11.33, -5.395], [-6.293, -8.811, -5.291], [-6.294, -3.776, -5.29], [-3.776, -6.294, -5.398], [-8.812, -8.812, -5.293], [-6.294, -6.294, -5.394], [-3.777, -8.811, -5.295], [-6.293, -11.33, -5.391], [-8.812, -7.544, -4.452], [-6.295, -5.044, -4.451], [-3.777, -7.543, -4.454], [-6.294, -7.543, -4.451], [-6.295, -12.581, -4.451], [-8.812, -10.08, -4.453], [-3.777, -10.078, -4.453], [-6.294, -10.079, -4.452], [-5.035, -12.589, -3.561], [-5.035, -10.071, -3.561], [-5.035, -7.553, -3.561], [-7.553, -10.071, -3.561], [-7.553, -7.553, -3.561], [-7.553, -5.036, -3.561], [-5.035, -15.106, -3.561], [-7.553, -12.589, -3.561], [-5.035, -11.33, -2.67], [-5.035, -8.812, -2.67], [-5.035, -6.294, -2.67], [-7.553, -8.812, -2.67], [-7.553, -6.294, -2.67], [-7.553, -3.777, -2.67], [-5.035, -13.848, -2.67], [-7.553, -11.33, -2.67], [-8.812, -8.812, -1.78], [-8.812, -6.294, -1.78], [-3.777, -8.812, -1.78], [-6.294, -11.33, -1.78], [-6.294, -8.812, -1.78], [-6.294, -6.294, -1.78], [-8.812, -11.33, -1.78], [-3.777, -6.294, -1.78], [-8.812, -7.553, -0.89], [-3.777, -10.071, -0.89], [-3.777, -7.553, -0.89], [-6.294, -10.071, -0.89], [-6.294, -7.553, -0.89], [-6.294, -5.036, -0.89], [-8.812, -10.071, -0.89], [-6.294, -12.589, -0.89], [-7.553, -10.071, 0.0], [-7.553, -7.553, 0.0], [-7.553, -5.036, 0.0], [-5.035, -12.589, 0.0], [-5.035, -10.071, 0.0], [-5.035, -7.553, 0.0], [-7.553, -12.589, 0.0], [-5.035, -15.106, 0.0], [-7.553, -8.812, 0.89], [-7.553, -6.294, 0.89], [-7.553, -3.777, 0.89], [-5.035, -11.33, 0.89], [-5.035, -8.812, 0.89], [-5.035, -6.294, 0.89], [-7.553, -11.33, 0.89], [-5.035, -13.848, 0.89], [-6.294, -11.33, 1.78], [-6.294, -8.812, 1.78], [-6.294, -6.294, 1.78], [-8.812, -8.812, 1.78], [-8.812, -6.294, 1.78], [-3.777, -8.812, 1.78], [-3.777, -6.294, 1.78], [-8.812, -11.33, 1.78], [-6.294, -10.071, 2.67], [-6.294, -7.553, 2.67], [-6.294, -5.036, 2.67], [-8.812, -7.553, 2.67], [-3.777, -10.071, 2.67], [-3.777, -7.553, 2.67], [-6.294, -12.589, 2.67], [-8.812, -10.071, 2.67], [-5.035, -12.589, 3.561], [-5.035, -10.071, 3.561], [-5.035, -7.553, 3.561], [-7.553, -10.071, 3.561], [-7.553, -7.553, 3.561], [-7.553, -5.036, 3.561], [-5.035, -15.106, 3.561], [-7.553, -12.589, 3.561], [-7.544, -8.812, 4.45], [-5.046, -6.294, 4.449], [-5.043, -13.848, 4.45], [-5.044, -8.812, 4.45], [-7.546, -3.777, 4.45], [-7.545, -6.295, 4.45], [-5.043, -11.33, 4.45], [-7.545, -11.329, 4.448], [-8.812, -8.813, 5.293], [-6.295, -6.294, 5.392], [-6.294, -11.33, 5.392], [-3.778, -8.811, 5.294], [-6.294, -8.814, 5.394], [-6.292, -13.85, 5.394], [-3.776, -11.332, 5.293], [-6.295, -3.778, 5.393], [-8.811, -10.071, 6.143], [-6.295, -12.589, 6.321], [-3.778, -10.072, 6.143], [-6.296, -10.072, 6.322], [-8.81, -7.554, 6.145], [-6.293, -7.553, 6.32], [-3.776, -7.551, 6.141], [-6.295, -5.037, 6.322], [-7.644, -10.072, 7.131], [-4.946, -10.071, 7.131], [-7.641, -7.553, 7.131], [-7.644, -12.587, 7.13], [-9.979, -10.071, 7.132], [-4.943, -7.552, 7.13], [-7.644, -5.037, 7.13], [-4.946, -12.588, 7.131], [-7.999, -3.777, 7.942], [-4.588, -11.33, 7.943], [-8.001, -8.812, 7.94], [-8.001, -11.33, 7.942], [-4.588, -8.812, 7.942], [-4.588, -6.294, 7.944], [-8.0, -6.295, 7.943], [-4.587, -13.847, 7.942], [-7.569, -11.334, 8.946], [-5.017, -11.331, 8.951], [-7.571, -3.778, 8.95], [-7.575, -8.814, 8.947], [-5.014, -8.814, 8.949], [-5.013, -6.293, 8.952], [-7.57, -6.297, 8.948], [-5.015, -13.848, 8.954], [-7.455, -11.195, 11.594], [-6.196, -7.419, 11.592], [-5.158, -14.076, 11.664], [-3.901, -10.301, 11.669], [-5.216, -5.646, 11.797], [-6.474, -9.421, 11.799], [-6.92, -3.91, 11.844], [-8.177, -7.687, 11.848], [-8.408, -9.741, 12.167], [-7.15, -5.963, 12.166], [-5.638, -11.802, 12.202], [-4.378, -8.024, 12.203], [-3.324, -9.439, 13.357], [-4.582, -13.216, 13.356], [-7.438, -11.098, 13.597], [-6.18, -7.32, 13.595], [-7.415, -2.645, 13.834], [-8.675, -6.423, 13.837], [-4.075, -5.977, 13.846], [-5.334, -9.754, 13.848], [-6.563, -5.076, 14.157], [-7.822, -8.854, 14.158], [-5.626, -11.759, 14.341], [-4.368, -7.982, 14.34], [-5.493, -6.456, 15.368], [-6.752, -10.232, 15.369], [-3.346, -9.383, 15.498], [-4.605, -13.16, 15.499], [-5.824, -8.465, 15.833], [-7.083, -12.242, 15.832], [-8.769, -10.56, 15.848], [-7.51, -6.783, 15.848], [-3.69, -7.14, 16.176], [-4.948, -10.916, 16.177], [-6.574, -4.999, 16.321], [-7.833, -8.775, 16.322], [-7.68, -3.51, 17.324], [-8.939, -7.287, 17.324], [-5.532, -6.404, 17.481], [-6.791, -10.181, 17.481], [-8.011, -5.497, 17.809], [-9.269, -9.273, 17.809], [-5.912, -12.632, 17.835], [-4.653, -8.855, 17.835], [-5.872, -4.172, 18.163], [-7.131, -7.948, 18.163], [-3.725, -7.065, 18.32], [-4.984, -10.841, 18.321], [-4.83, -5.577, 19.323], [-6.089, -9.353, 19.323], [-7.715, -3.435, 19.467], [-8.974, -7.212, 19.467], [-5.153, -7.569, 19.796], [-6.412, -11.345, 19.797], [-8.098, -9.663, 19.811], [-6.839, -5.887, 19.811], [-5.541, -13.78, 20.145], [-4.282, -10.004, 20.146], [-5.911, -4.12, 20.274], [-7.169, -7.896, 20.275]]}}], "notes_on_the_results": {"notes": ["at hole barriers under 0.59 eV the Fermi level is inside r²SCAN's own valence band, whose holes may hold the barrier up"]}, "run_times": ["structure search with the learned potential PET-MAD, 3 runs (124 to 252 atoms): 1,219 to 2,134 s each on 16 vCPUs (AMD EPYC).", "r²SCAN relaxation in our DFT code, 3 runs (124 to 252 atoms): 236 to 447 s each on 16 vCPUs (AMD EPYC, Intel Xeon).", "r²SCAN single point in our DFT code, 2 runs (124 to 248 atoms): 438 to 1,994 s each on 16 vCPUs (Intel Xeon).", "relaxation with the learned potential PET-MAD (504 atoms): 385 s on 60 vCPUs (Intel Xeon).", "r²SCAN relaxation in our DFT code (504 atoms): 1,868 s on 60 vCPUs (Intel Xeon).", "r²SCAN single point in our DFT code (504 atoms): 600 s on 60 vCPUs (Intel Xeon)."]}